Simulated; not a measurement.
{"material": "amorphous SiO₂/largely crystalline HfO₂ with an oxide layer of 75% Ga and 25% Ge", "family": "dipole layers between amorphous silica and largely crystalline hafnia", "design": {"dopant": "Ge", "codopant": "Ga", "share": 75}, "added_cations_1e14_per_cm2": {"Ga": 5.44, "Ge": 1.81}, "method": "Learned potentials made this structure. NEP89 quenched the two films, and PET-MAD relaxed them, and then, with every mass set to 25 u, melted the middle of the stack at 5000 K, held it at 3200 K for 4.5 ps, cooled it to 1400 K in 9 ps and then to 100 K, and relaxed it. r²SCAN at 500 eV (PAW, Γ point, dipole correction) then relaxed it for up to 12 steps, towards 0.12 eV/Å. Atoms tagged 0 stayed where the potentials put them, and those tagged 2 moved as one body. The undoped stacks' and crystalline oxides' values were calculated beforehand in the DFT code, with the same PAW files. A threshold shift is the vacuum step of a blank, which is the same stack with a layer of HfO₂, less this stack's.", "check_against_measurements": "This method missed its check: for six elements, differences between mean shifts were 0.32 V off, where 0.25 was allowed and predicting no change gives 0.44. That supports a large change's direction, and not its size. The other quantities are unchecked. No measured shift was compared for Ga. No measured shift was compared for Ge.", "limits": "There is no silicon channel, gate metal or fixed charge, and the layer was put at the interface by hand. The potentials have no explicit long-range electrostatics. PET-MAD's energies favour large dipoles more than r²SCAN's do, so it probably exaggerates differences between layers. The slab's free faces can set its gap. The melt's height is fixed by an assumed volume for each oxide, which the added thickness mostly repeats.", "note": "This is one small glass. Its step scatters from glass to glass by 0.6 to 1.2 V, depending on the layer, so only the mean of many is a prediction. A state's shares are as the DFT code divides it among the atoms, and another division would give other shares.", "zero_of_the_shifts": "The blank only adds HfO₂ to HfO₂, which should shift nothing, yet its vacuum step lies 0.26 ± 0.05 V from that of the stack with no layer, for an unknown cause. So the zero of these shifts is unsure by about that much, and those from the blank were mostly more negative than the measured ones.", "threshold_shift_of_all_cells_V": {"mean": 0.175, "standard_error": 0.072, "cells": 128, "mean_from_the_stack_with_no_layer": 0.44}, "r2SCAN": {"vacuum_step_hafnia_less_silica_eV": -1.161, "slab_gap_eV": 4.239, "highest_filled_state_shares": {"O": 0.95, "Si": 0.01, "Hf": 0.03, "Ge": 0.0, "Ga": 0.02}, "lowest_empty_state_shares": {"O": 0.6, "Si": 0.05, "Hf": 0.08, "Ge": 0.09, "Ga": 0.19}, "threshold_shift_V": 0.614, "largest_force_left_eV_per_angstrom": 0.078, "dopants": {"Ga": {"effective_coordination_number": 4.0, "oxygen_bond_angstrom": 1.855, "share_of_its_oxygens_on_Si": 0.32, "share_of_its_oxygens_on_Hf": 0.55}, "Ge": {"effective_coordination_number": 3.65, "oxygen_bond_angstrom": 1.743, "share_of_its_oxygens_on_Si": 0.25, "share_of_its_oxygens_on_Hf": 0.25}}, "Si_O_Si_bridges": 44, "oxygens_on_one_Si": 8, "O_O_bonds": 0}, "structure_from_the_learned_potentials": {"cell_angstrom": [10.5, 10.5, 29.0], "elements": "O O Si Si O O O O O Si O O O Si Si Si O O Si O Si O O Si O Si O Si O O O O O O O Si Si O Si O Si Si Si O O O Si Si O Si O O O O Si O O Si O O O O O O Si O O O O O Si O Hf O O O O Hf Hf Hf O O O O O Hf O Hf O Hf O O O O Hf Hf O O Hf O O O Hf Hf Hf O O O O Hf O O Hf O O Hf Hf O O O O O O O O Hf O Hf O O O O Hf O O O Hf Hf O Hf O O Hf O O O Ge O Ga O O Ga O Ga O Ga O O Ga O Ge O O O Ga", "tags": "010111000101001111101011001110110110000000100001010000011011101101010011221212221111212121112222121211121222112221121122122111121112122122211212111111111111111111111", "positions_angstrom": [[4.548, 9.423, 6.418], [9.832, 3.452, 9.512], [1.286, 8.733, 9.027], [0.734, 2.643, 9.826], [1.604, 0.099, 16.237], [3.213, 2.299, 13.708], [8.358, 1.677, 8.588], [8.595, 7.397, 7.882], [8.01, 4.345, 7.693], [4.291, 6.699, 10.406], [7.079, 8.586, 5.928], [0.829, 1.671, 11.133], [4.397, 6.359, 8.805], [4.321, 5.8, 7.308], [5.308, 9.283, 15.134], [5.498, 9.229, 11.954], [8.964, 8.76, 10.089], [7.699, 4.309, 11.428], [9.06, 5.289, 11.642], [0.946, 1.65, 8.57], [9.348, 7.392, 9.333], [2.76, 8.645, 8.34], [5.873, 1.221, 9.792], [3.733, 3.168, 12.386], [8.089, 6.135, 5.702], [7.242, 4.876, 6.349], [6.978, 9.644, 11.447], [4.658, 2.304, 9.771], [4.691, 8.202, 10.946], [6.336, 0.711, 5.446], [5.115, 7.84, 15.816], [2.714, 6.307, 10.724], [6.229, 2.314, 7.486], [5.678, 8.649, 13.533], [2.653, 4.342, 12.307], [0.662, 1.818, 6.959], [0.393, 9.435, 6.352], [3.767, 2.085, 8.42], [6.037, 2.273, 5.888], [2.039, 2.406, 6.384], [8.977, 3.139, 8.157], [6.831, 1.205, 8.486], [0.736, 0.095, 11.576], [0.237, 0.528, 6.053], [6.647, 10.227, 7.865], [4.456, 2.57, 5.747], [3.451, 2.866, 7.003], [8.542, 9.218, 11.59], [1.895, 8.942, 5.91], [1.785, 5.008, 11.096], [9.952, 2.892, 6.874], [6.951, 3.549, 5.376], [3.434, 4.455, 7.285], [9.718, 8.455, 5.759], [8.378, 7.651, 6.294], [5.474, 3.714, 9.906], [1.793, 3.879, 9.912], [3.227, 8.516, 6.766], [9.668, 10.368, 11.921], [0.223, 5.119, 11.551], [3.659, 2.214, 11.06], [3.613, 6.975, 6.438], [5.286, 3.6, 12.496], [5.439, 5.872, 11.224], [6.135, 9.835, 6.368], [8.812, 6.246, 10.343], [0.512, 7.299, 9.204], [8.596, 8.14, 12.76], [0.296, 9.447, 7.965], [5.799, 5.492, 6.742], [6.08, 4.384, 11.281], [1.311, 9.6, 10.41], [1.428, 0.134, 22.094], [5.263, 8.888, 21.615], [0.955, 8.865, 18.104], [0.06, 0.138, 23.567], [1.165, 7.09, 19.952], [9.265, 1.884, 23.194], [1.428, 7.134, 22.093], [9.265, 8.882, 23.197], [8.806, 8.895, 17.792], [8.098, 4.071, 15.701], [6.68, 2.037, 17.939], [1.27, 4.625, 14.726], [5.308, 7.137, 23.573], [7.841, 7.136, 18.136], [8.12, 0.134, 23.622], [5.265, 5.296, 19.496], [2.54, 1.884, 21.81], [10.421, 5.372, 19.419], [3.997, 3.786, 19.066], [8.992, 0.279, 19.487], [0.061, 7.137, 23.567], [8.12, 3.634, 23.621], [4.012, 8.882, 23.198], [6.677, 7.134, 22.099], [8.382, 6.98, 15.53], [0.013, 5.39, 21.61], [2.159, 0.157, 18.191], [7.788, 1.884, 21.811], [3.769, 9.919, 14.79], [9.148, 3.489, 19.184], [7.826, 3.822, 17.635], [1.428, 3.634, 22.093], [5.139, 8.7, 19.453], [8.119, 7.133, 23.624], [5.308, 0.136, 23.572], [7.789, 5.385, 21.81], [3.479, 9.085, 18.394], [5.311, 2.006, 19.445], [7.791, 8.883, 21.811], [5.309, 3.636, 23.573], [4.012, 5.383, 23.199], [6.268, 5.532, 14.139], [1.134, 3.658, 20.0], [4.013, 1.883, 23.2], [7.462, 0.032, 17.671], [6.47, 7.082, 19.943], [0.014, 8.888, 21.61], [5.262, 5.389, 21.616], [3.981, 6.823, 19.222], [0.06, 3.635, 23.565], [2.868, 3.635, 23.621], [6.511, 5.363, 17.875], [9.127, 7.17, 19.702], [10.244, 1.881, 19.55], [6.452, 3.678, 20.024], [6.677, 0.133, 22.1], [6.148, 0.091, 19.786], [2.18, 7.479, 16.132], [1.516, 5.335, 18.072], [2.868, 0.134, 23.622], [2.277, 7.297, 18.205], [0.013, 1.889, 21.608], [2.541, 8.884, 21.807], [1.103, 0.128, 19.976], [9.264, 5.384, 23.195], [6.676, 3.634, 22.099], [5.262, 1.889, 21.615], [1.701, 9.064, 14.924], [0.694, 7.499, 14.013], [2.867, 7.134, 23.62], [10.057, 8.997, 19.496], [2.54, 5.384, 21.809], [9.102, 5.528, 17.836], [8.961, 1.176, 16.91], [1.853, 3.062, 15.13], [6.383, 8.693, 17.979], [3.389, 0.48, 13.29], [3.385, 6.776, 13.683], [2.888, 3.138, 16.495], [2.296, 3.553, 18.259], [10.175, 9.582, 14.997], [10.323, 0.769, 15.826], [4.639, 0.063, 12.112], [9.416, 7.985, 14.355], [8.958, 5.536, 13.251], [6.344, 10.267, 15.858], [5.056, 6.812, 14.293], [3.706, 1.2, 18.752], [7.911, 5.472, 14.683], [1.085, 1.992, 18.079], [1.682, 10.296, 12.941], [0.504, 2.065, 14.75], [1.946, 6.245, 14.627]]}, "structure_after_r2SCAN": {"cell_angstrom": [10.5, 10.5, 29.0], "elements": "O O Si Si O O O O O Si O O O Si Si Si O O Si O Si O O Si O Si O Si O O O O O O O Si Si O Si O Si Si Si O O O Si Si O Si O O O O Si O O Si O O O O O O Si O O O O O Si O Hf O O O O Hf Hf Hf O O O O O Hf O Hf O Hf O O O O Hf Hf O O Hf O O O Hf Hf Hf O O O O Hf O O Hf O O Hf Hf O O O O O O O O Hf O Hf O O O O Hf O O O Hf Hf O Hf O O Hf O O O Ge O Ga O O Ga O Ga O Ga O O Ga O Ge O O O Ga", "tags": "010111000101001111101011001110110110000000100001010000011011101101010011221212221111212121112222121211121222112221121122122111121112122122211212111111111111111111111", "positions_angstrom": [[4.548, 9.423, 6.418], [9.824, 3.451, 9.514], [1.286, 8.733, 9.027], [0.731, 2.647, 9.816], [1.6, 0.004, 15.904], [3.146, 2.248, 13.604], [8.358, 1.677, 8.588], [8.595, 7.397, 7.882], [8.01, 4.345, 7.693], [4.261, 6.711, 10.379], [7.079, 8.586, 5.928], [0.808, 1.685, 11.127], [4.397, 6.359, 8.805], [4.321, 5.8, 7.308], [5.311, 9.147, 14.924], [5.496, 9.25, 11.81], [8.975, 8.778, 10.039], [7.667, 4.315, 11.363], [9.052, 5.266, 11.566], [0.946, 1.65, 8.57], [9.356, 7.398, 9.316], [2.76, 8.645, 8.34], [5.883, 1.248, 9.792], [3.705, 3.127, 12.315], [8.089, 6.135, 5.702], [7.242, 4.876, 6.349], [6.974, 9.697, 11.328], [4.661, 2.315, 9.752], [4.69, 8.231, 10.803], [6.336, 0.711, 5.446], [5.134, 7.69, 15.579], [2.679, 6.333, 10.669], [6.229, 2.314, 7.486], [5.66, 8.559, 13.324], [2.676, 4.348, 12.224], [0.662, 1.818, 6.959], [0.393, 9.435, 6.352], [3.767, 2.085, 8.42], [6.037, 2.273, 5.888], [2.039, 2.406, 6.384], [8.977, 3.139, 8.157], [6.831, 1.205, 8.486], [0.713, 0.101, 11.54], [0.237, 0.528, 6.053], [6.647, 10.227, 7.865], [4.456, 2.57, 5.747], [3.451, 2.866, 7.003], [8.518, 9.229, 11.526], [1.895, 8.942, 5.91], [1.778, 5.018, 11.029], [9.952, 2.892, 6.874], [6.951, 3.549, 5.376], [3.434, 4.455, 7.285], [9.718, 8.455, 5.759], [8.378, 7.651, 6.294], [5.438, 3.744, 9.884], [1.792, 3.88, 9.859], [3.227, 8.516, 6.766], [9.653, 10.356, 11.893], [0.22, 5.117, 11.486], [3.62, 2.187, 10.995], [3.613, 6.975, 6.438], [5.262, 3.529, 12.443], [5.367, 5.874, 11.244], [6.135, 9.835, 6.368], [8.798, 6.244, 10.293], [0.512, 7.299, 9.204], [8.5, 8.106, 12.647], [0.296, 9.447, 7.965], [5.799, 5.492, 6.742], [6.045, 4.393, 11.276], [1.308, 9.616, 10.384], [1.204, -0.022, 21.742], [5.038, 8.733, 21.263], [0.813, 8.731, 17.727], [-0.165, -0.018, 23.215], [0.946, 6.985, 19.612], [9.041, 1.728, 22.843], [1.203, 6.978, 21.741], [9.041, 8.727, 22.845], [8.702, 8.73, 17.426], [7.901, 3.893, 15.433], [6.55, 1.861, 17.63], [1.15, 4.522, 14.466], [5.084, 6.981, 23.221], [7.687, 7.001, 17.731], [7.895, -0.022, 23.271], [5.091, 5.162, 19.146], [2.316, 1.728, 21.459], [10.222, 5.209, 19.075], [3.822, 3.636, 18.795], [8.802, 0.079, 19.189], [-0.164, 6.981, 23.216], [7.895, 3.479, 23.27], [3.788, 8.727, 22.846], [6.452, 6.979, 21.747], [8.248, 6.858, 15.385], [-0.212, 5.234, 21.258], [2.03, 0.018, 17.874], [7.564, 1.729, 21.459], [3.772, 9.782, 14.647], [8.974, 3.326, 18.895], [7.619, 3.676, 17.38], [1.203, 3.479, 21.742], [4.989, 8.553, 19.128], [7.895, 6.978, 23.272], [5.084, -0.02, 23.22], [7.564, 5.23, 21.458], [3.325, 8.945, 18.1], [5.153, 1.855, 19.114], [7.566, 8.728, 21.459], [5.084, 3.48, 23.222], [3.788, 5.228, 22.848], [6.217, 5.487, 13.834], [0.955, 3.484, 19.652], [3.788, 1.727, 22.848], [7.397, -0.102, 17.409], [6.285, 6.925, 19.598], [-0.211, 8.733, 21.259], [5.038, 5.233, 21.264], [3.813, 6.681, 18.895], [-0.165, 3.48, 23.214], [2.643, 3.479, 23.27], [6.317, 5.232, 17.51], [8.941, 7.004, 19.325], [10.051, 1.693, 19.178], [6.302, 3.547, 19.647], [6.453, -0.022, 21.748], [5.96, -0.046, 19.508], [2.129, 7.296, 15.867], [1.333, 5.203, 17.777], [2.643, -0.022, 23.27], [2.119, 7.156, 17.907], [-0.212, 1.733, 21.257], [2.317, 8.729, 21.455], [0.924, -0.021, 19.627], [9.04, 5.228, 22.844], [6.452, 3.479, 21.747], [5.037, 1.734, 21.264], [1.679, 8.902, 14.665], [0.614, 7.376, 13.758], [2.642, 6.978, 23.269], [9.916, 8.8, 19.137], [2.316, 5.229, 21.457], [8.919, 5.337, 17.513], [8.938, 1.025, 16.692], [1.728, 2.965, 14.903], [6.278, 8.606, 17.698], [3.392, 0.429, 13.236], [3.283, 6.836, 13.47], [2.77, 3.095, 16.253], [2.125, 3.414, 17.995], [10.156, 9.418, 14.813], [10.283, 0.63, 15.57], [4.637, 0.072, 12.036], [9.353, 7.836, 14.208], [8.953, 5.512, 13.174], [6.368, 10.149, 15.572], [4.983, 6.743, 14.007], [3.579, 1.073, 18.353], [7.799, 5.352, 14.509], [0.933, 1.834, 17.734], [1.686, 10.254, 12.853], [0.395, 1.963, 14.498], [1.869, 6.116, 14.352]]}, "run_times": ["melt and quench of 2 cells with the learned potential PET-MAD, 64 runs (165 atoms): 2,608 to 5,691 s each on 4 vCPUs (AMD EPYC, Intel Xeon).", "r²SCAN relaxation, 128 runs (165 atoms): 103 to 816 s each on 16 vCPUs (AMD EPYC, Intel Xeon).", "HSE06 single point, 4 runs (165 atoms): 396 to 759 s each on 16 vCPUs (AMD EPYC)."]}